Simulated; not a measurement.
{"formula": "C10H10Br4Cl2CuN2", "space_group": "C2/c", "property": "orbital make-up of the electronic states", "method": {"name": "r²SCAN+rVV10, with Löwdin's projections of the states", "program": "our DFT code", "known_error": "In our tests on 61 crystals, our DFT code and VASP agreed within 0.05 eV on a centre and 1 point on a share nine times in ten, but another choice of orbitals often changes a share by 10 to 60% of itself, and typically moves a centre by 0.1 eV, or by 0.3 for an early metal's d and 0.7 for a metal's p."}, "notes": ["Our DFT code projects the states on free atoms' orbitals, made orthogonal by Löwdin's method, and our own script averages over energy, so counts and shares are approximate.", "A shell's centre is the mean energy of the middle 80% of its filled states, over all its element's atoms, and its marks are the means around their 10% and 90% points. Its count includes its share of the bonds, so a formally empty shell has one too.", "Energies are from the valence-band top, and states are counted down to −12 eV. A shell may have gaps between its marks, so its centre is a mean and needn't be a level. Weight in a distant band can pull a mark far out, and the centre too.", "The shares of the highest filled and the lowest empty state are means over any states that are degenerate with them. Those within 0.3 eV can differ, since a flatter band nearby can outweigh that state.", "The rest of the states lies in shells that aren't named, such as most elements' outer s, or in no orbital, as between the atoms. Most metals' empty p shells aren't projected on, so their neighbours' counts and shares take in part of that weight.", "These states are calculated without spin–orbit coupling, which would split Br 4p.", "The remaining notes are on the crystal's structure and ground state.", "r²SCAN binds monovalent Cu in halides too weakly against divalent Cu and the metal, by 0.3 to 0.5 eV for each Cu atom in our tests against measurement. So it makes the real CuCl, CuBr and CuI unstable, and halides with less Cu too stable.", "Without a U, the gap in r²SCAN+rVV10 of a compound with moments on an open d shell can be several times too narrow.", "r²SCAN+rVV10 can choose the wrong magnetic order, or give one to a crystal that really has none."], "caution": "Some of these results are doubtful; see the notes after them.", "structure": {"cell": {"a": 16.899, "b": 7.437, "c": 13.594, "beta": 99.36}, "sites": [["N", "8f", 0.101, 0.2012, 0.1141], ["H", "8f", 0.0131, 0.2269, 0.9897], ["H", "8f", 0.063, 0.2552, 0.1579], ["H", "8f", 0.0996, 0.0854, 0.877], ["H", "8f", 0.1904, 0.1748, 0.236], ["H", "8f", 0.2143, 0.467, 0.8662], ["Cu", "4e", 0, 0.5542, 0.25], ["C", "8f", 0.0734, 0.1798, 0.0165], ["C", "8f", 0.1213, 0.1013, 0.9559], ["C", "8f", 0.1747, 0.1505, 0.1568], ["C", "8f", 0.1983, 0.0475, 0.9988], ["C", "8f", 0.2258, 0.0728, 0.1], ["Br", "8f", 0.0812, 0.3401, 0.3523], ["Br", "8f", 0.0978, 0.255, 0.6986], ["Cl", "8f", 0.2389, 0.4524, 0.5738]], "relaxed_in": "r²SCAN+rVV10", "starting_structure": "a measured one from the Crystallography Open Database"}, "values": {"filled_shells": {"N 2p": {"electrons_per_atom": 3.0, "centre_eV": -7.07, "lower_mark_eV": -10.5, "upper_mark_eV": -3.2}, "H 1s": {"electrons_per_atom": 0.6, "centre_eV": -6.8, "lower_mark_eV": -10.4, "upper_mark_eV": -4.7}, "Cu 3d": {"electrons_per_atom": 9.4, "centre_eV": -1.93, "lower_mark_eV": -3.2, "upper_mark_eV": -0.2}, "C 2p": {"electrons_per_atom": 2.6, "centre_eV": -5.68, "lower_mark_eV": -9.5, "upper_mark_eV": -2.1}, "Br 4p": {"electrons_per_atom": 5.6, "centre_eV": -1.39, "lower_mark_eV": -3.1, "upper_mark_eV": -0.3}, "Cl 3p": {"electrons_per_atom": 5.0, "centre_eV": -3.66, "lower_mark_eV": -7.2, "upper_mark_eV": -2.0}}, "shares_within_0.3_eV_of_the_valence_band_top_percent": {"Br 4p": 66, "Cu 3d": 31, "C 2p": 1, "the rest": 1}, "shares_within_0.3_eV_of_the_conduction_band_bottom_percent": {"Br 4p": 50, "Cu 3d": 47, "C 2p": 1, "the rest": 2}, "shares_of_the_highest_filled_state_percent": {"Br 4p": 62, "Cu 3d": 36, "C 2p": 1, "the rest": 1}, "shares_of_the_lowest_empty_state_percent": {"Br 4p": 49, "Cu 3d": 47, "C 2p": 1, "the rest": 2}}, "ground_state": {"method": "r²SCAN+rVV10", "program": "our DFT code", "energy_above_hull_meV_per_atom": 201, "magnetic_order": "antiferromagnetic"}, "notes_on_the_results": {"notes": ["What a shell has below the lowest energy that is counted, as in the 2s bands of N, O and F, is left out, so its count can be short. That limit may run through a band here, so the marks and centres of N 2p and H 1s may depend on it.", "The remaining notes are on the crystal's structure and ground state.", "Its volume ends 5% smaller than in the measured structure from which it began. The calculation leaves out thermal and zero-point expansion."]}, "run_times": {"this_property": ["Our DFT code, r²SCAN+rVV10 single point with density of states (58 atoms, 75 k-points, 320-point k-mesh for the density of states, spin-polarised): 26 min on 16 vCPUs (Intel Xeon)."]}}